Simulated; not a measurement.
{"formula": "YAsO4", "space_group": "P2_1/c", "property": "band gap", "method": {"name": "HSE06, without phonons or spin–orbit coupling, but for the values that name the coupling", "program": "dft"}, "notes": ["HSE06's band edges were sought on its k-mesh, at points where the ground state's bands lie at or near their edges, and where its own levels pointed to a narrower gap. So a place that symmetry doesn't fix is usually taken from those bands, and is only rough.", "Coordinates of k are in the reciprocal axes of the conventional cell."], "caution": "The crystal's structure or ground state is in some doubt; see the notes after the results.", "values": {"band_gap_eV": 6.13, "gap_type": "indirect, but nearly direct", "valence_top_at": "near k = (0.34, 0, 0.24)", "conduction_bottom_at": "Γ", "least_direct_gap_eV": 6.15, "least_direct_gap_at": "Γ", "band_gap_with_spin_orbit_eV": 6.13}, "structure": {"cell": {"a": 6.625, "b": 6.94, "c": 8.077, "beta": 126.98}, "sites": [["Y", "4e", 0.1926, 0.1451, 0.2779], ["As", "4e", 0.3113, 0.6592, 0.199], ["O", "4e", 0.1138, 0.6501, 0.6017], ["O", "4e", 0.1611, 0.0067, 0.7416], ["O", "4e", 0.3561, 0.602, 0.0197], ["O", "4e", 0.3848, 0.2107, 0.1072]], "relaxed_in": "r²SCAN", "starting_structure": "a guess, made by putting other elements into another crystal's structure, and relaxing or resizing it with learned potentials"}, "ground_state": {"method": "r²SCAN", "program": "dft", "energy_above_hull_meV_per_atom": 54, "band_gap_eV": 4.92, "magnetic_order": "none"}, "notes_on_the_results": {"notes": ["Spin–orbit coupling doesn't change the gap in r²SCAN on this structure, and so is taken not to change HSE06's.", "The remaining notes are on the crystal's structure and ground state.", "The crystal lies 54 meV per atom above another structure of this formula, one from the Materials Project in space group I4_1/amd."], "on_the_method": {"known_error": "In our tests on 19 crystals other than halides to which it gave over 6 eV, HSE06 missed the measured gap, mostly an edge of absorption, by 0.65 eV on average, and was usually too narrow."}}, "run_times": {"this_property": ["HSE06 single point with band energies (24 atoms, 3×3×3 k-mesh, bands at 8 k-points): 23 s on 16 vCPUs (AMD EPYC).", "r²SCAN+SOC single point with band energies (24 atoms, 36 k-points, with a search for the band edges over many further k-points): 21 s on 16 vCPUs (AMD EPYC).", "Together these used 12 vCPU-minutes.", "Of these, the runs added for a study of the band edges with spin–orbit coupling (methods run: r²SCAN+SOC) used 5.6 vCPU-minutes.", "A calculation may also rest on runs that weren't added for it."]}}